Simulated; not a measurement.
{"formula": "RbSb2O4(PO4)", "space_group": "C2/c", "property": "elastic stiffness", "method": {"name": "r²SCAN, from the stresses under strains of about 1% with the atoms relaxed, at 0 K", "program": "dft", "known_error": "In our tests of r²SCAN on semiconductors and insulators without moments, the bulk modulus was typically 6% from the measured one (167 crystals), and the shear modulus 4%, mostly too high (57)."}, "notes": ["The constants are the independent ones, in Voigt's notation, with x along a and y in the plane of a and b.", "The first three moduli are a polycrystal's, as Hill's means of Reuss's and Voigt's bounds, and they give the sound speeds and the Debye temperature. The hydrostatic bulk modulus is a single crystal's, in the limit of zero pressure. The minimum conductivity is Cahill's estimate of what vibrations alone would carry in the same solid fully disordered, at high temperature, and isn't the crystal's.", "An elastically stable crystal can still have unstable vibrations.", "The values leave out spin–orbit coupling.", "The remaining notes are on the crystal's structure and ground state.", "The gap in r²SCAN is typically 20 to 30% too narrow, by our tests."], "structure": {"cell": {"a": 12.537, "b": 7.14, "c": 15.101, "beta": 96.63}, "sites": [["Rb", "8f", 0.0314, 0.1187, 0.3895], ["Sb", "8f", 0.1772, 0.3697, 0.9368], ["Sb", "8f", 0.249, 0.3704, 0.2538], ["P", "8f", 0.0997, 0.3903, 0.6069], ["O", "8f", 0.0164, 0.3722, 0.9349], ["O", "8f", 0.1127, 0.447, 0.1742], ["O", "8f", 0.1274, 0.2022, 0.6537], ["O", "8f", 0.1636, 0.1849, 0.841], ["O", "8f", 0.1683, 0.1653, 0.026], ["O", "8f", 0.1705, 0.4209, 0.3557], ["O", "8f", 0.1712, 0.4224, 0.5322], ["O", "8f", 0.1862, 0.1197, 0.248]], "relaxed_in": "r²SCAN", "starting_structure": "a calculated one from the Materials Cloud three-dimensional crystals database, as copied in the data set Massive Atomic Diversity"}, "values": {"bulk_modulus_GPa": 91.5, "shear_modulus_GPa": 56.3, "young_modulus_GPa": 140, "poisson_ratio": 0.24, "elastically_stable": true, "elastic_constants_GPa": {"C11": 122, "C12": 54.0, "C13": 50.6, "C22": 206, "C23": 65.6, "C33": 186, "C44": 59.8, "C55": 56.8, "C66": 56.2, "C15": 13.9, "C25": 2.0, "C35": -2.5, "C46": 1.5}, "density_g_per_cm3": 4.83, "hydrostatic_bulk_modulus_GPa": 88.1, "bulk_modulus_bounds_GPa": [88.1, 94.9], "shear_modulus_bounds_GPa": [55.2, 57.4], "universal_anisotropy_index": 0.28, "bulk_over_shear_modulus": 1.62, "young_moduli_along_x_y_z_GPa": [97.3, 171, 153], "linear_compressibilities_along_x_y_z_per_TPa": [6.15, 2.34, 2.86], "longitudinal_sound_speed_km_per_s": 5.87, "transverse_sound_speed_km_per_s": 3.42, "mean_sound_speed_km_per_s": 3.79, "debye_temperature_K": 468, "minimum_lattice_thermal_conductivity_W_per_m_K": 1.2}, "ground_state": {"method": "r²SCAN", "program": "dft", "energy_above_hull_meV_per_atom": 0, "magnetic_order": "none"}, "run_times": {"this_property": ["r²SCAN relaxation in a fixed cell for the elastic constants, 9 runs (48 atoms, 30 k-points): from 22 s to 90 s (both of those: 6 steps) on 16 vCPUs, summing to 9.7 min."]}}